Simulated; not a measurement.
{"series": "In on Al's site in different crystals", "what_changes": "the host, in order of its band gap", "about": "These values are gathered from the members' own records, and the series may have further members that aren't given here. A pair of members is compared in the methods that have both. The methods disagree on it if two put it in opposite orders, each by more than any stated margin, and it's otherwise too close to tell if one is within that margin. Signs are counted likewise. A percentage is null where the mean size is within the margin. Agreement between methods doesn't show that they're right.", "quantities": [{"quantity": "the donor level, at which it stops being positive, in eV below the conduction-band bottom", "methods_and_checks": ["Each member is one guest atom in a supercell at one k-point, corrected for the cell's size, and usually by a larger cell in r²SCAN, which in narrow gaps has four. With VASP its structures were searched for in PBEsol and relaxed in r²SCAN, with rVV10 where that is named. The hybrids HSE06 and DD-RSH-CAM, in our DFT code, start mainly from those and from each other's, and r²SCAN's levels are set against HSE06's band edges, so the three aren't independent. Spin–orbit coupling is left out. Where an element has several sites, members may be on different ones. A value that isn't settled is left out, and the members' own records have further doubts. On 104 measured levels r²SCAN was 14% of the gap off on average, which passed our mark. It missed on 3d metals on a site and in Ge. On 105 measured levels HSE06 was 13% of the gap off on average, which passed our mark. It missed on 3d metals on a site, on interstitials and in Ge. On 98 measured levels DD-RSH-CAM was 16% of the gap off on average, which passed our mark. It missed on 3d metals on a site, on interstitials, in Ge, on single acceptors, on interstitial hydrogen and on 3d metals. The tests of the method as it's run here weren't blind: the calculation, and our rules for which values count, were refined after results on those cases had been seen, though nothing was fitted to them. In earlier blind tests against measurement, all three passed our mark on hydrogen and missed it on single donors, and r²SCAN passed it on 3d metals and missed it on single acceptors. A level in the gap is never negative, so the tally of signs says nothing here."], "members": [{"member": "GaAlSb2 (P-4m2)", "note": "None was found in each method."}, {"member": "Al2SbAs (P-4m2)", "note": "None was found in each method."}, {"member": "Ga7AlAs8 (F-43m)", "note": "None was found in each method."}, {"member": "Al4Sb3As (P-43m)", "note": "None was found in each method."}, {"member": "Ga3AlAs4 (P-43m)", "note": "None was found in each method."}, {"member": "Al8SbAs7 (F-43m)", "note": "None was found in each method."}, {"member": "AlSb (F-43m)", "note": "None was found in each method."}, {"member": "GaAlAs2 (P-4m2)", "note": "None was found in each method."}, {"member": "AlAs (F-43m)", "note": "None was found in each method."}, {"member": "Ga3AlP4 (P-43m)", "note": "None was found in each method."}, {"member": "AlP (F-43m)", "note": "None was found in each method."}, {"member": "GaAl3P4 (P-43m)", "note": "None was found in each method."}, {"member": "YAl3N4 (Cm)", "note": "None is counted, though there may be one, in r²SCAN. It isn't settled in HSE06 and DD-RSH-CAM. It was also given starting structures that our other runs suggested, which other members may have lacked."}, {"member": "Al7BN8 (Cm)", "note": "It is (+2/0) in each method.", "r²SCAN": 4.75, "HSE06": 4.69, "DD-RSH-CAM": 4.89}, {"member": "LaAlO3 (R-3c)", "note": "It rests on a trapped carrier's orbital in r²SCAN. It has no larger supercell.", "r²SCAN": 4.77, "HSE06": 5.27, "DD-RSH-CAM": 5.45}, {"member": "GaAl7N8 (Cm)", "note": "None was found in each method."}, {"member": "ScAl7N8 (Cm)", "note": "None was found in r²SCAN. It isn't settled in HSE06 and DD-RSH-CAM."}, {"member": "AlN (P6_3mc)", "note": "None was found in each method."}, {"member": "Y3Al5O12 (Ia-3d)", "note": "None was found in r²SCAN. It isn't settled in HSE06 and DD-RSH-CAM."}, {"member": "MgAl2O4 (Fd-3m)", "note": "None was found in r²SCAN. It isn't settled in HSE06 and DD-RSH-CAM."}, {"member": "Al2O3 (R-3c)", "note": "None is counted, though there may be one, in r²SCAN. It isn't settled in HSE06 and DD-RSH-CAM."}, {"member": "AlF3 (R-3c)", "note": "None was found in r²SCAN. It isn't settled in HSE06 and DD-RSH-CAM."}], "agreement": {"margin": 0.05, "all methods": {"on_each_member's_sign": {"agree": 2, "disagree": 0}, "on_each_pair's_order": {"agree": 0, "disagree": 0, "too_close_to_tell": 1}}, "HSE06 against r²SCAN": {"on_each_member's_sign": {"agree": 2, "disagree": 0}, "on_each_pair's_order": {"agree": 0, "disagree": 0, "too_close_to_tell": 1}, "mean_difference": 0.22, "mean_absolute_difference_as_percent_of_the_mean_size": 5.9, "mean_absolute_difference_in_changes_between_members_as_percent_of_their_mean_size": null}, "DD-RSH-CAM against r²SCAN": {"on_each_member's_sign": {"agree": 2, "disagree": 0}, "on_each_pair's_order": {"agree": 0, "disagree": 0, "too_close_to_tell": 1}, "mean_difference": 0.41, "mean_absolute_difference_as_percent_of_the_mean_size": 8.6, "mean_absolute_difference_in_changes_between_members_as_percent_of_their_mean_size": null}}}, {"quantity": "the acceptor level, at which it turns negative, in eV above the valence-band top", "methods_and_checks": ["Each member is one guest atom in a supercell at one k-point, corrected for the cell's size, and usually by a larger cell in r²SCAN, which in narrow gaps has four. With VASP its structures were searched for in PBEsol and relaxed in r²SCAN, with rVV10 where that is named. The hybrids HSE06 and DD-RSH-CAM, in our DFT code, start mainly from those and from each other's, and r²SCAN's levels are set against HSE06's band edges, so the three aren't independent. Spin–orbit coupling is left out. Where an element has several sites, members may be on different ones. A value that isn't settled is left out, and the members' own records have further doubts. On 104 measured levels r²SCAN was 14% of the gap off on average, which passed our mark. It missed on 3d metals on a site and in Ge. On 105 measured levels HSE06 was 13% of the gap off on average, which passed our mark. It missed on 3d metals on a site, on interstitials and in Ge. On 98 measured levels DD-RSH-CAM was 16% of the gap off on average, which passed our mark. It missed on 3d metals on a site, on interstitials, in Ge, on single acceptors, on interstitial hydrogen and on 3d metals. The tests of the method as it's run here weren't blind: the calculation, and our rules for which values count, were refined after results on those cases had been seen, though nothing was fitted to them. In earlier blind tests against measurement, all three passed our mark on hydrogen and missed it on single donors, and r²SCAN passed it on 3d metals and missed it on single acceptors. A level in the gap is never negative, so the tally of signs says nothing here."], "members": [{"member": "GaAlSb2 (P-4m2)", "note": "None was found in each method."}, {"member": "Al2SbAs (P-4m2)", "note": "None was found in each method."}, {"member": "Ga7AlAs8 (F-43m)", "note": "None was found in each method."}, {"member": "Al4Sb3As (P-43m)", "note": "None was found in each method."}, {"member": "Ga3AlAs4 (P-43m)", "note": "None was found in each method."}, {"member": "Al8SbAs7 (F-43m)", "note": "None was found in each method."}, {"member": "AlSb (F-43m)", "note": "None was found in each method."}, {"member": "GaAlAs2 (P-4m2)", "note": "None was found in each method."}, {"member": "AlAs (F-43m)", "note": "None was found in each method."}, {"member": "Ga3AlP4 (P-43m)", "note": "None was found in each method."}, {"member": "AlP (F-43m)", "note": "None was found in each method."}, {"member": "GaAl3P4 (P-43m)", "note": "None was found in each method."}, {"member": "YAl3N4 (Cm)", "note": "It is (0/−2) in each method. It was also given starting structures that our other runs suggested, which other members may have lacked.", "r²SCAN": 3.6, "HSE06": 3.59, "DD-RSH-CAM": 4.07}, {"member": "Al7BN8 (Cm)", "r²SCAN": 4.76, "HSE06": 4.68, "DD-RSH-CAM": 5.26}, {"member": "LaAlO3 (R-3c)", "note": "None was found in r²SCAN and HSE06. None is counted, though there may be one, in DD-RSH-CAM. It has no larger supercell."}, {"member": "GaAl7N8 (Cm)", "note": "None was found in each method."}, {"member": "ScAl7N8 (Cm)", "r²SCAN": 5.15, "HSE06": 5.16, "DD-RSH-CAM": 5.71}, {"member": "AlN (P6_3mc)", "note": "It is (0/−2) in DD-RSH-CAM. None was found in r²SCAN and HSE06.", "DD-RSH-CAM": 6.26}, {"member": "Y3Al5O12 (Ia-3d)", "note": "None was found in r²SCAN. It isn't settled in HSE06 and DD-RSH-CAM."}, {"member": "MgAl2O4 (Fd-3m)", "note": "It is (0/−2) in r²SCAN and DD-RSH-CAM. It isn't settled in HSE06.", "r²SCAN": 6.75, "DD-RSH-CAM": 8.29}, {"member": "Al2O3 (R-3c)", "note": "It is (0/−2) in each method.", "r²SCAN": 7.52, "HSE06": 7.42, "DD-RSH-CAM": 8.85}, {"member": "AlF3 (R-3c)", "note": "It is (0/−2) in DD-RSH-CAM. It isn't settled in HSE06.", "r²SCAN": 9.14, "DD-RSH-CAM": 12.87}], "agreement": {"margin": 0.05, "all methods": {"on_each_member's_sign": {"agree": 6, "disagree": 0}, "on_each_pair's_order": {"agree": 15, "disagree": 0}}, "r²SCAN against DD-RSH-CAM": {"on_each_member's_sign": {"agree": 6, "disagree": 0}, "on_each_pair's_order": {"agree": 15, "disagree": 0}, "mean_difference": -1.35, "mean_absolute_difference_as_percent_of_the_mean_size": 18.0, "mean_absolute_difference_in_changes_between_members_as_percent_of_their_mean_size": 35.2}, "HSE06 against DD-RSH-CAM": {"on_each_member's_sign": {"agree": 4, "disagree": 0}, "on_each_pair's_order": {"agree": 6, "disagree": 0}, "mean_difference": -0.76, "mean_absolute_difference_as_percent_of_the_mean_size": 12.7, "mean_absolute_difference_in_changes_between_members_as_percent_of_their_mean_size": 19.5}}}, {"quantity": "formation energy from the elements at 0 K, with the Fermi level in mid-gap, in eV", "methods_and_checks": ["The guest comes from its element at 0 K, and any atom that it replaces returns to its own, so no compound limits their chemical potentials. The Fermi level is in the middle of HSE06's gap, and each method has its own lowest charge there. The elements have r²SCAN's structures and magnetic orders in each method, but for weak moments and moves worth under 0.05 eV, and any change that r²SCAN found in a larger supercell is added in each. Unless it's noted otherwise, the r²SCAN and rev-vdW-DF2 values are VASP's, shifted by our DFT code's difference from it on single points in r²SCAN. The HSE06 value comes from the same code and supercells as its levels, with no dispersion forces. The rev-vdW-DF2 value comes from single points in VASP on r²SCAN's structures and spins, at each charge within 0.5 eV of the lowest in r²SCAN. HSE06's and rev-vdW-DF2's formation energies haven't been checked against measurements."], "members": [{"member": "GaAlSb2 (P-4m2)", "r²SCAN+rVV10": 0.16, "HSE06": 0.26, "rev-vdW-DF2": 0.39}, {"member": "Al2SbAs (P-4m2)", "r²SCAN+rVV10": 0.33, "HSE06": 0.42, "rev-vdW-DF2": 0.56}, {"member": "Ga7AlAs8 (F-43m)", "r²SCAN": 0.64, "HSE06": 0.73, "rev-vdW-DF2": 0.86}, {"member": "Al4Sb3As (P-43m)", "r²SCAN+rVV10": 0.23, "HSE06": 0.31, "rev-vdW-DF2": 0.46}, {"member": "Ga3AlAs4 (P-43m)", "r²SCAN": 0.64, "HSE06": 0.73, "rev-vdW-DF2": 0.87}, {"member": "Al8SbAs7 (F-43m)", "r²SCAN": 0.44, "HSE06": 0.51, "rev-vdW-DF2": 0.68}, {"member": "AlSb (F-43m)", "r²SCAN+rVV10": 0.13, "HSE06": 0.21, "rev-vdW-DF2": 0.35}, {"member": "GaAlAs2 (P-4m2)", "r²SCAN": 0.62, "HSE06": 0.7, "rev-vdW-DF2": 0.84}, {"member": "AlAs (F-43m)", "r²SCAN": 0.59, "HSE06": 0.66, "rev-vdW-DF2": 0.81}, {"member": "Ga3AlP4 (P-43m)", "r²SCAN": 0.93, "HSE06": 1.01, "rev-vdW-DF2": 1.15}, {"member": "AlP (F-43m)", "r²SCAN": 0.86, "HSE06": 0.92, "rev-vdW-DF2": 1.08}, {"member": "GaAl3P4 (P-43m)", "r²SCAN": 0.88, "HSE06": 0.94, "rev-vdW-DF2": 1.09}, {"member": "YAl3N4 (Cm)", "note": "It was also given starting structures that our other runs suggested, which other members may have lacked.", "r²SCAN": 2.45, "HSE06": 2.52, "rev-vdW-DF2": 2.63}, {"member": "Al7BN8 (Cm)", "r²SCAN": 3.62, "HSE06": 3.66, "rev-vdW-DF2": 3.74}, {"member": "LaAlO3 (R-3c)", "note": "It has no larger supercell.", "r²SCAN": 5.53, "HSE06": 5.58, "rev-vdW-DF2": 5.78}, {"member": "GaAl7N8 (Cm)", "r²SCAN": 3.64, "HSE06": 3.69, "rev-vdW-DF2": 3.79}, {"member": "ScAl7N8 (Cm)", "r²SCAN": 3.33, "HSE06": 3.39, "rev-vdW-DF2": 3.48}, {"member": "AlN (P6_3mc)", "r²SCAN": 3.7, "HSE06": 3.75, "rev-vdW-DF2": 3.85}, {"member": "Y3Al5O12 (Ia-3d)", "r²SCAN": 4.28, "HSE06": 4.39, "rev-vdW-DF2": 4.53}, {"member": "MgAl2O4 (Fd-3m)", "r²SCAN": 4.68, "rev-vdW-DF2": 4.92}, {"member": "Al2O3 (R-3c)", "r²SCAN": 5.06, "HSE06": 5.17, "rev-vdW-DF2": 5.36}, {"member": "AlF3 (R-3c)", "note": "The shift of VASP's values is 0.23 eV downwards.", "r²SCAN": 4.87, "rev-vdW-DF2": 4.97}], "agreement": {"margin": 0.1, "all methods": {"on_each_member's_sign": {"agree": 22, "disagree": 0}, "on_each_pair's_order": {"agree": 205, "disagree": 0, "too_close_to_tell": 18}}, "HSE06 against rev-vdW-DF2": {"on_each_member's_sign": {"agree": 20, "disagree": 0}, "on_each_pair's_order": {"agree": 173, "disagree": 0, "too_close_to_tell": 17}, "mean_difference": -0.138, "mean_absolute_difference_as_percent_of_the_mean_size": 6.5, "mean_absolute_difference_in_changes_between_members_as_percent_of_their_mean_size": 1.7}, "r²SCAN against rev-vdW-DF2": {"on_each_member's_sign": {"agree": 18, "disagree": 0}, "on_each_pair's_order": {"agree": 140, "disagree": 0, "too_close_to_tell": 13}, "mean_difference": -0.204, "mean_absolute_difference_as_percent_of_the_mean_size": 7.3, "mean_absolute_difference_in_changes_between_members_as_percent_of_their_mean_size": 2.7}, "r²SCAN+rVV10 against rev-vdW-DF2": {"on_each_member's_sign": {"agree": 4, "disagree": 0}, "on_each_pair's_order": {"agree": 2, "disagree": 0, "too_close_to_tell": 4}, "mean_difference": -0.228, "mean_absolute_difference_as_percent_of_the_mean_size": 51.7, "mean_absolute_difference_in_changes_between_members_as_percent_of_their_mean_size": 4.3}}}]}